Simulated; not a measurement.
{"formula": "Ba3Au4Ga2", "space_group": "C2/m", "property": "optical response and colour of a metal", "method": {"name": "r²SCAN", "program": "dft", "known_error": "In our tests on 21 metals, its reflectance near 633 nm missed the measured one by 4 percentage points in the median, but by 19 to 28 in copper, TiN and AuAl₂, and in an earlier test by 38 in VN."}, "notes": ["The spectrum is that of independent particles, without local fields or spin–orbit coupling. The free electrons' damping isn't calculated, but taken as 0.1 eV. The transitions between bands are smeared by 0.1 eV, and their lifetimes, which would smooth peaks and dips, are left out.", "A reflectance is a flat surface's at normal incidence, and the colour is that of its mirror reflection in daylight. They and ε are means over polarisations. The film is free-standing and has that mean ε, and the sunlight is AM1.5G. The sphere is far smaller than the wavelength, and a value for a range is a mean over photon energy.", "r²SCAN puts the filled d bands of Au too high, so any transitions from them begin too low, in a true metal by some tenths of an eV.", "The lowest plasmon is taken as the first energy at which ε₁ rises through zero with an ε₂ under 2, or under 5 if that zero is sharp. The strongest peak of energy loss can lie far higher."], "structure": {"cell": {"a": 12.263, "b": 4.646, "c": 9.192, "beta": 103.12}, "sites": [["Ba", "2a", 0, 0, 0], ["Ba", "4i", 0.3363, 0, 0.3256], ["Au", "4i", 0.0638, 0, 0.3845], ["Au", "4i", 0.2865, 0, 0.9308], ["Ga", "4i", 0.3867, 0, 0.7097]], "relaxed_in": "r²SCAN", "starting_structure": "a calculated one from the Alexandria database"}, "values": {"unscreened_plasma_energy_of_free_electrons_eV": 3.5, "least_unscreened_plasma_energy_over_polarisations_eV": 3.01, "polarisation_of_plasmon_and_onset": "in the direction in which the crystal conducts best", "lowest_plasmon_eV": 7.31, "interband_onset_eV": null, "reflectance_percent": {"450 nm": 44, "550 nm": 57, "633 nm": 61, "650 nm": 61}, "permittivity_at_633_nm": {"ε1": -8.5, "ε2": 11}, "interband_ε2": {"0.5 eV": 79, "0.75 eV": 47, "1 eV": 26, "1.25 eV": 21, "1.5 eV": 16, "2 eV": 10, "3 eV": 3.8, "5 eV": 6.6}, "plasmonic_quality_−ε1/ε2_at_633_nm": 0.78, "colour_CIELAB": {"L*": 80, "a*": -1, "b*": 13, "C*": 13}, "sunlight_absorbed_by_an_opaque_piece_percent": 40, "daylight_through_a_10_nm_film_percent": 45, "width_of_hyperbolic_range_eV": 0.0, "absorption_of_a_small_sphere_in_water_um2_per_um3": {"400 to 700 nm": 36, "700 to 1350 nm": 7.5}, "mean_interband_ε2_from_800_to_2500_nm": 34}, "ground_state": {"method": "r²SCAN", "program": "dft", "energy_above_hull_meV_per_atom": 51, "magnetic_order": "none"}, "notes_on_the_results": {"notes": ["The free electrons' plasma energy is 3.50 eV (3.9 along b, 3.5 at 13° from c and 3.0 at 26° from a). The plasmon is given for light polarised in the direction in which the crystal conducts best. That polarisation's ε₁ first rises through zero at 3.74 eV, but with an ε₂ of 4.8 that is too damped to count as a plasmon. With such a loss a zero counts only if its width is under a fifth of its energy, and this one's width is 2.56 eV. The lowest zero that is sharp, or has little loss, is the plasmon at 7.31 eV.", "Up to 8 eV, the mean ε₂ of the transitions between bands has a local peak of 6.8 at 5.1 eV. For light polarised in the direction in which the crystal conducts best, the ε₂ of the transitions between bands is already over 1 at 0.3 eV, the lowest energy that is looked at, so no onset is given. A clear window, in which it stays under 1 just above the plasmon, is looked for only where the plasmon lies under 5 eV.", "At 633 nm, by axis, ε is −13 + 13i along b, −10 + 12i at 31° from c and −2.5 + 6.9i at 44° from a. Depending on the polarisation, the reflectance runs from 46 to 70%, a contrast of 24 points.", "Between 0.5 and 5 eV, a small sphere of it in water absorbs with its most prominent peak at 2.92 eV, where its cross-section for each volume is 59 μm² per μm³ and ε is −3.2 + 3.5i for the polarisation that absorbs most. The sphere's plasmon needs ε₁ near −3.5 and a small ε₂.", "From 6.42 eV to 8 eV, the highest that is looked at, ε₁ is negative for one polarisation and positive for another, and that is the widest of several such stretches. But to count as hyperbolic it has to be larger in size than ε₂ in both, and no such range is 0.05 eV wide. Within that stretch it comes nearest at 6.80 eV, where ε is −0.89 + 1.8i along b and 0.78 + 3.5i at 43° from a."]}, "run_times": {"this_property": ["r²SCAN single point with independent-particle optics (9 atoms, 240 k-points, 153 bands, k·p interpolation between the k-points): 2.7 min on 4 vCPUs (AMD EPYC)."]}}